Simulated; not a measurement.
{"formula": "CaRuRh2Ga4", "space_group": "R-3m", "property": "plasma frequency and Fermi velocity", "method": {"name": "r²SCAN", "program": "The DFT code and BoltzTraP2 26.3.1", "known_error": "In our tests on 28 metals, its plasma frequencies missed the measured ones by 13% in the median and were mostly too high, most of all in the magnets Fe and FeSn, at 1.7 and 2.6 times the measured."}, "notes": ["BoltzTraP2 interpolated the bands from 198 irreducible k-points. The sums over the Fermi surface are at 300 K, without spin–orbit coupling. The plasma frequency is Drude's, unscreened. All electrons are taken to have one mean free path λ, which isn't calculated. Correlations that make electrons heavier are left out."], "structure": {"cell": {"a": 4.172, "c": 26.767}, "sites": [["Ca", "3a", 0, 0, 0], ["Ru", "3b", 0, 0, 0.5], ["Rh", "6c", 0, 0, 0.2361], ["Ga", "6c", 0, 0, 0.1337], ["Ga", "6c", 0, 0, 0.4054]], "relaxed_in": "r²SCAN", "starting_structure": "a calculated one from the Alexandria database"}, "values": {"plasma_frequency_eV": 3.75, "rms_fermi_velocity_1e5_m_per_s": 5.62, "resistivity_times_mean_free_path_1e-16_ohm_m2": 22.2, "lowest_plasma_frequency_eV": 1.35, "highest_plasma_frequency_eV": 4.49, "resistivity_times_mean_free_path_along_best_axis_1e-16_ohm_m2": 16.2, "resistivity_times_mean_free_path_along_worst_axis_1e-16_ohm_m2": 85.1}, "ground_state": {"method": "r²SCAN", "program": "dft", "energy_above_hull_meV_per_atom": 46, "magnetic_order": "none"}, "notes_on_the_results": {"notes": ["The plasma frequency is 4.49 eV in the ab plane and 1.35 along c, with a root mean square of 3.75. On their own k-mesh, these sums have 0.29 states per eV and atom at the Fermi level.", "The resistivity times λ is 16.2 × 10⁻¹⁶ Ω m² in the ab plane and 85.1 along c, with a harmonic mean of 22.2."]}, "run_times": {"this_property": ["r²SCAN single point with band energies (8 atoms, 392 k-points, bands at 80 k-points): 19 s on 4 vCPUs (AMD EPYC).", "r²SCAN single point with band energies, 2 runs (8 atoms, 392 k-points): 10 s (bands at 198 k-points) and 15 s (bands at 320 k-points) on 16 vCPUs (AMD EPYC).", "BoltzTraP2, band interpolation and Boltzmann transport, 2 runs (8 atoms, 5 bands): 5 s (80 irreducible k-points) and 5 s (198 irreducible k-points) on 4 vCPUs (Intel Xeon).", "Together these used 8.6 vCPU-minutes."]}}